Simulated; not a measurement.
{"formula": "CuHg(SeO3)2", "space_group": "P2_1/c", "property": "the gap and the moments in a hybrid functional", "method": {"name": "a hybrid functional, starting from the crystal as relaxed in r²SCAN", "program": "dft", "settings": {"hybrid": "r2SCANh"}, "run_in": "r²SCANh", "as_run": ["The DFT code calculated the crystal as relaxed in r²SCAN, with no atom moved and in its magnetic order, in r²SCANh, which has 10% exact exchange at every range, with the rest of exchange and correlation from r²SCAN."], "in_general": "Bands and any moments are made self-consistent in the hybrid from the ground state's magnetic order, with atoms held and without spin–orbit coupling. The less a crystal screens, the more exact exchange it needs. In our tests against 125 nonmagnetic solids' measured gaps, HSE06 was mostly nearer where PBE0 gave under 5 eV, which averaged 0.5 too wide. PBE0 was nearer above. Beyond 6.5 eV both fell short. The DFT code gives the levels and the moments, and our own scripts find the band edges among them."}, "notes": ["The DFT code calculated the crystal as relaxed in r²SCAN, with no atom moved and in its magnetic order, in r²SCANh, which has 10% exact exchange at every range, with the rest of exchange and correlation from r²SCAN."], "values": {"band_gap_by_r²SCANh_in_eV": 3.18}, "structure": {"cell": {"a": 7.568, "b": 10.494, "c": 7.494, "beta": 94.72}, "sites": [["Cu", "4e", 0.1837, 0.0845, 0.4796], ["Hg", "4e", 0.2402, 0.0576, 0.0111], ["Se", "4e", 0.0673, 0.7188, 0.7452], ["Se", "4e", 0.4487, 0.6051, 0.1876], ["O", "4e", 0.0376, 0.6215, 0.922], ["O", "4e", 0.0458, 0.6132, 0.5692], ["O", "4e", 0.1356, 0.2087, 0.285], ["O", "4e", 0.2895, 0.0111, 0.7033], ["O", "4e", 0.367, 0.014, 0.3427], ["O", "4e", 0.4916, 0.6358, 0.4102]], "relaxed_in": "r²SCAN", "starting_structure": "a measured one from the Crystallography Open Database"}, "notes_on_the_results": {"notes": ["Band gap (r²SCANh): 3.18 eV, direct. That is in the zone of the magnetic cell, which is twice as large as the crystal's primitive cell and folds its bands. r²SCAN's own gap is 1.72 eV, and direct.", "Moments in r²SCANh: Cu 0.73 (0.68 before) μB, with a net moment of 0.00 μB per formula unit."]}, "run_times": {"this_calculation": ["r²SCANh single point with band energies (80 atoms, 4 k-points, bands at 2 k-points, spin-polarised): 3.3 min on 32 vCPUs (Intel Xeon)."]}}